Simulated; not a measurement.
{"material": "amorphous Al₀.₇Zn₀.₃O₁.₃₅ on 4H-SiC", "family": "amorphous insulators on GaN and silicon carbide", "design": {"channel": "4H-SiC", "host": "Al", "guest": "Zn", "share": 0.3, "nitrogen": 0}, "what": "one periodic stack of amorphous Al₀.₇Zn₀.₃O₁.₃₅ and 4H-SiC(0001), with two interfaces", "formula": "Al36Zn15C120H24O81Si120", "method": "Quenched from the melt with the learned potential PET-MAD, and partly relaxed in r²SCAN with the channel's inner planes held. The barriers use this stack's line-up, HSE06 edges for the channel, and dielectric-dependent PBE0 edges for the vibrating glass. The channel is two mirrored halves, whose backs are capped with hydrogen and face each other across a gap.", "check_against_measurements": {"summary": "Barriers for holes were compared with 18 photoemission values from three groups, mostly of simple oxides on GaN. A change of insulator within one group's values was 0.63 eV off, against 1.03 eV for predicting no change, but among the metal oxides alone it was hardly better than predicting no change. Barriers for electrons failed the same check (1.6 eV off, no better than no change), and oxynitrides, the interface's own dipole and the other properties are unchecked.", "properties": {"barrier for holes": {"bar": "missed, with an error in a change of 0.63 eV, where 0.5 was allowed and predicting no change gives 1.03", "least_change_taken_as_resolved": "0.65 eV"}}, "failed": {"barrier for electrons": "an error in a change of 1.63 eV, against a bar of 0.50 and 1.60 for predicting no change"}}, "known_limit": "Against 12 measured cases on GaN and SiC, ten of this method's conduction edges were within about 0.8 eV, as often high as low. MgO's was about 3 eV too low, and that of an oxide of Al and Ti 1.5 eV too high. So a change in the barrier for electrons between insulators was no better than predicting none.", "caveats": ["By our own rule, a cell is partly crystallised if its cations' strongest Bragg peak is over half a perfect crystal's. Glassy ones have 0.15 to 0.4 of it, and some lie between.", "The hybrid's gaps of these glasses can miss those of real films by about 2 eV either way. Silica's is 9.9 eV against a measured 8.9 (Afanas'ev and Stesmans, 2000), and MgO's barriers on GaN are 2.3 eV for holes and 0.1 for electrons, against a measured 1.2 and 2.8 (Supardan and colleagues, 2019)."], "against_photoemission": "This very pair wasn't compared. In the check's Al₂O₃ on 4H-SiC, the insulator's conduction edge over the channel's valence edge is 0.82 eV below one group's measured value, and the barrier for holes is 0.71 eV above one group's measured value. This design may miss by another amount.", "quench_ps": 14.4, "partly_crystallised": false, "strongest_bragg_peak_of_the_cations": 0.325, "barriers_ev": {"electrons": 0.668, "holes": 2.244}, "r2scan_gap_at_one_k_point_ev": 2.934, "largest_force_left_ev_angstrom": 0.059, "structure_from_learned_potential": {"lattice_angstrom": [[9.228, 5.328, 0.0], [-9.228, 5.328, 0.0], [0.0, 0.0, 44.777]], "sites_fractional": [["Si", 0.9995, 0.5032, 0.6125], ["Si", 0.1653, 0.8338, 0.6102], ["Si", 0.9992, 0.0011, 0.6107], ["Si", 0.1664, 0.3335, 0.6123], ["Si", 0.3295, 0.6648, 0.6127], ["Si", 0.3321, 0.1672, 0.6123], ["Si", 0.4996, 0.5045, 0.6118], ["Si", 0.6694, 0.8349, 0.613], ["Si", 0.4983, 0.0044, 0.6132], ["Si", 0.6691, 0.335, 0.6115], ["Si", 0.8344, 0.6699, 0.6107], ["Si", 0.8308, 0.1659, 0.6115], ["C", 0.1661, 0.6671, 0.5976], ["C", 0.3328, 0.0015, 0.5979], ["C", 0.1664, 0.1677, 0.5978], ["C", 0.3319, 0.5007, 0.5979], ["C", 0.4996, 0.8347, 0.6004], ["C", 0.5, 0.3353, 0.599], ["C", 0.6668, 0.6687, 0.5978], ["C", 0.8325, 0.0008, 0.5976], ["C", 0.6652, 0.1668, 0.5976], ["C", 0.834, 0.5024, 0.5977], ["C", 0.9997, 0.8353, 0.5969], ["C", 0.9991, 0.3349, 0.599], ["Si", 0.1666, 0.6663, 0.5556], ["Si", 0.3335, 0.0005, 0.5557], ["Si", 0.1668, 0.167, 0.5557], ["Si", 0.333, 0.5001, 0.5558], ["Si", 0.5, 0.8337, 0.5567], ["Si", 0.4999, 0.3337, 0.5561], ["Si", 0.6665, 0.667, 0.5556], ["Si", 0.8329, 0.9999, 0.5556], ["Si", 0.6662, 0.1664, 0.5557], ["Si", 0.8335, 0.5003, 0.5556], ["Si", 0.9999, 0.8337, 0.5552], ["Si", 0.9999, 0.3338, 0.5562], ["C", 0.1667, 0.5, 0.5418], ["C", 0.3333, 0.8333, 0.5418], ["C", 0.1667, 1.0, 0.5418], ["C", 0.3333, 0.3333, 0.5418], ["C", 0.5, 0.6667, 0.5418], ["C", 0.5, 0.1667, 0.5418], ["C", 0.6667, 0.5, 0.5418], ["C", 0.8333, 0.8333, 0.5418], ["C", 0.6667, 1.0, 0.5418], ["C", 0.8333, 0.3333, 0.5418], ["C", 0.0, 0.6667, 0.5418], ["C", 0.0, 0.1667, 0.5418], ["Si", 0.1667, 0.5, 0.4996], ["Si", 0.3333, 0.8333, 0.4996], ["Si", 0.1667, 1.0, 0.4996], ["Si", 0.3333, 0.3333, 0.4996], ["Si", 0.5, 0.6667, 0.4996], ["Si", 0.5, 0.1667, 0.4996], ["Si", 0.6667, 0.5, 0.4996], ["Si", 0.8333, 0.8333, 0.4996], ["Si", 0.6667, 1.0, 0.4996], ["Si", 0.8333, 0.3333, 0.4996], ["Si", 0.0, 0.6667, 0.4996], ["Si", 0.0, 0.1667, 0.4996], ["C", 0.1667, 0.6667, 0.4855], ["C", 0.3333, 0.0, 0.4855], ["C", 0.1667, 0.1667, 0.4855], ["C", 0.3333, 0.5, 0.4855], ["C", 0.5, 0.8333, 0.4855], ["C", 0.5, 0.3333, 0.4855], ["C", 0.6667, 0.6667, 0.4855], ["C", 0.8333, 0.0, 0.4855], ["C", 0.6667, 0.1667, 0.4855], ["C", 0.8333, 0.5, 0.4855], ["C", 0.0, 0.8333, 0.4855], ["C", 0.0, 0.3333, 0.4855], ["Si", 0.1667, 0.6667, 0.4433], ["Si", 0.3333, 0.0, 0.4433], ["Si", 0.1667, 0.1667, 0.4433], ["Si", 0.3333, 0.5, 0.4433], ["Si", 0.5, 0.8333, 0.4433], ["Si", 0.5, 0.3333, 0.4433], ["Si", 0.6667, 0.6667, 0.4433], ["Si", 0.8333, 0.0, 0.4433], ["Si", 0.6667, 0.1667, 0.4433], ["Si", 0.8333, 0.5, 0.4433], ["Si", 0.0, 0.8333, 0.4433], ["Si", 0.0, 0.3333, 0.4433], ["C", 1.0, 0.5, 0.4294], ["C", 0.1667, 0.8333, 0.4294], ["C", 0.0, 0.0, 0.4294], ["C", 0.1667, 0.3333, 0.4294], ["C", 0.3333, 0.6667, 0.4294], ["C", 0.3333, 0.1667, 0.4294], ["C", 0.5, 0.5, 0.4294], ["C", 0.6667, 0.8333, 0.4294], ["C", 0.5, 1.0, 0.4294], ["C", 0.6667, 0.3333, 0.4294], ["C", 0.8333, 0.6667, 0.4294], ["C", 0.8333, 0.1667, 0.4294], ["Si", 1.0, 0.5, 0.3871], ["Si", 0.1667, 0.8333, 0.3871], ["Si", 0.0, 0.0, 0.3871], ["Si", 0.1667, 0.3333, 0.3871], ["Si", 0.3333, 0.6667, 0.3871], ["Si", 0.3333, 0.1667, 0.3871], ["Si", 0.5, 0.5, 0.3871], ["Si", 0.6667, 0.8333, 0.3871], ["Si", 0.5, 1.0, 0.3871], ["Si", 0.6667, 0.3333, 0.3871], ["Si", 0.8333, 0.6667, 0.3871], ["Si", 0.8333, 0.1667, 0.3871], ["C", 0.1667, 0.6667, 0.373], ["C", 0.3333, 0.0, 0.373], ["C", 0.1667, 0.1667, 0.373], ["C", 0.3333, 0.5, 0.373], ["C", 0.5, 0.8333, 0.373], ["C", 0.5, 0.3333, 0.373], ["C", 0.6667, 0.6667, 0.373], ["C", 0.8333, 0.0, 0.373], ["C", 0.6667, 0.1667, 0.373], ["C", 0.8333, 0.5, 0.373], ["C", 0.0, 0.8333, 0.373], ["C", 0.0, 0.3333, 0.373], ["H", 0.1667, 0.6667, 0.3491], ["H", 0.3333, 0.0, 0.3491], ["H", 0.1667, 0.1667, 0.3491], ["H", 0.3333, 0.5, 0.3491], ["H", 0.5, 0.8333, 0.3491], ["H", 0.5, 0.3333, 0.3491], ["H", 0.6667, 0.6667, 0.3491], ["H", 0.8333, 0.0, 0.3491], ["H", 0.6667, 0.1667, 0.3491], ["H", 0.8333, 0.5, 0.3491], ["H", 0.0, 0.8333, 0.3491], ["H", 0.0, 0.3333, 0.3491], ["Si", 0.0042, 0.5053, 0.0021], ["Si", 0.1689, 0.839, 1.0], ["Si", 0.0034, 0.0077, 0.9977], ["Si", 0.1695, 0.3331, 0.0006], ["Si", 0.3359, 0.6727, 0.0008], ["Si", 0.3346, 0.1695, 0.9995], ["Si", 0.5011, 0.5008, 0.9998], ["Si", 0.6685, 0.8359, 0.0002], ["Si", 0.5019, 0.9971, 0.9998], ["Si", 0.6675, 0.3364, 0.9999], ["Si", 0.8344, 0.6682, 0.0005], ["Si", 0.8354, 0.1694, 0.9988], ["C", 0.1687, 0.6726, 0.0147], ["C", 0.3362, 0.0024, 0.0131], ["C", 0.1683, 0.1674, 0.0144], ["C", 0.3348, 0.5024, 0.0135], ["C", 0.5037, 0.8353, 0.0153], ["C", 0.5014, 0.3347, 0.014], ["C", 0.6683, 0.6682, 0.0135], ["C", 0.8359, 0.0032, 0.013], ["C", 0.6679, 0.1688, 0.0128], ["C", 0.8342, 0.5016, 0.0144], ["C", 0.0006, 0.8376, 0.0127], ["C", 0.002, 0.3357, 0.0137], ["Si", 0.1672, 0.6681, 0.0566], ["Si", 0.3337, 0.0003, 0.0559], ["Si", 0.1667, 0.1664, 0.0562], ["Si", 0.3337, 0.5003, 0.0561], ["Si", 0.5008, 0.8338, 0.0567], ["Si", 0.4999, 0.3333, 0.0562], ["Si", 0.6669, 0.6669, 0.0561], ["Si", 0.8341, 0.0008, 0.0557], ["Si", 0.6669, 0.167, 0.0558], ["Si", 0.833, 0.5001, 0.0566], ["Si", 0.0, 0.8345, 0.0558], ["Si", 0.0001, 0.3333, 0.0562], ["C", 0.1667, 0.5, 0.0702], ["C", 0.3333, 0.8333, 0.0702], ["C", 0.1667, 1.0, 0.0702], ["C", 0.3333, 0.3333, 0.0702], ["C", 0.5, 0.6667, 0.0702], ["C", 0.5, 0.1667, 0.0702], ["C", 0.6667, 0.5, 0.0702], ["C", 0.8333, 0.8333, 0.0702], ["C", 0.6667, 1.0, 0.0702], ["C", 0.8333, 0.3333, 0.0702], ["C", 0.0, 0.6667, 0.0702], ["C", 0.0, 0.1667, 0.0702], ["Si", 0.1667, 0.5, 0.1125], ["Si", 0.3333, 0.8333, 0.1125], ["Si", 0.1667, 1.0, 0.1125], ["Si", 0.3333, 0.3333, 0.1125], ["Si", 0.5, 0.6667, 0.1125], ["Si", 0.5, 0.1667, 0.1125], ["Si", 0.6667, 0.5, 0.1125], ["Si", 0.8333, 0.8333, 0.1125], ["Si", 0.6667, 1.0, 0.1125], ["Si", 0.8333, 0.3333, 0.1125], ["Si", 0.0, 0.6667, 0.1125], ["Si", 0.0, 0.1667, 0.1125], ["C", 0.1667, 0.6667, 0.1265], ["C", 0.3333, 0.0, 0.1265], ["C", 0.1667, 0.1667, 0.1265], ["C", 0.3333, 0.5, 0.1265], ["C", 0.5, 0.8333, 0.1265], ["C", 0.5, 0.3333, 0.1265], ["C", 0.6667, 0.6667, 0.1265], ["C", 0.8333, 0.0, 0.1265], ["C", 0.6667, 0.1667, 0.1265], ["C", 0.8333, 0.5, 0.1265], ["C", 0.0, 0.8333, 0.1265], ["C", 0.0, 0.3333, 0.1265], ["Si", 0.1667, 0.6667, 0.1687], ["Si", 0.3333, 0.0, 0.1687], ["Si", 0.1667, 0.1667, 0.1687], ["Si", 0.3333, 0.5, 0.1687], ["Si", 0.5, 0.8333, 0.1687], ["Si", 0.5, 0.3333, 0.1687], ["Si", 0.6667, 0.6667, 0.1687], ["Si", 0.8333, 0.0, 0.1687], ["Si", 0.6667, 0.1667, 0.1687], ["Si", 0.8333, 0.5, 0.1687], ["Si", 0.0, 0.8333, 0.1687], ["Si", 0.0, 0.3333, 0.1687], ["C", 1.0, 0.5, 0.1826], ["C", 0.1667, 0.8333, 0.1826], ["C", 0.0, 0.0, 0.1826], ["C", 0.1667, 0.3333, 0.1826], ["C", 0.3333, 0.6667, 0.1826], ["C", 0.3333, 0.1667, 0.1826], ["C", 0.5, 0.5, 0.1826], ["C", 0.6667, 0.8333, 0.1826], ["C", 0.5, 1.0, 0.1826], ["C", 0.6667, 0.3333, 0.1826], ["C", 0.8333, 0.6667, 0.1826], ["C", 0.8333, 0.1667, 0.1826], ["Si", 1.0, 0.5, 0.2249], ["Si", 0.1667, 0.8333, 0.2249], ["Si", 0.0, 0.0, 0.2249], ["Si", 0.1667, 0.3333, 0.2249], ["Si", 0.3333, 0.6667, 0.2249], ["Si", 0.3333, 0.1667, 0.2249], ["Si", 0.5, 0.5, 0.2249], ["Si", 0.6667, 0.8333, 0.2249], ["Si", 0.5, 1.0, 0.2249], ["Si", 0.6667, 0.3333, 0.2249], ["Si", 0.8333, 0.6667, 0.2249], ["Si", 0.8333, 0.1667, 0.2249], ["C", 0.1667, 0.6667, 0.239], ["C", 0.3333, 0.0, 0.239], ["C", 0.1667, 0.1667, 0.239], ["C", 0.3333, 0.5, 0.239], ["C", 0.5, 0.8333, 0.239], ["C", 0.5, 0.3333, 0.239], ["C", 0.6667, 0.6667, 0.239], ["C", 0.8333, 0.0, 0.239], ["C", 0.6667, 0.1667, 0.239], ["C", 0.8333, 0.5, 0.239], ["C", 0.0, 0.8333, 0.239], ["C", 0.0, 0.3333, 0.239], ["H", 0.1667, 0.6667, 0.2629], ["H", 0.3333, 0.0, 0.2629], ["H", 0.1667, 0.1667, 0.2629], ["H", 0.3333, 0.5, 0.2629], ["H", 0.5, 0.8333, 0.2629], ["H", 0.5, 0.3333, 0.2629], ["H", 0.6667, 0.6667, 0.2629], ["H", 0.8333, 0.0, 0.2629], ["H", 0.6667, 0.1667, 0.2629], ["H", 0.8333, 0.5, 0.2629], ["H", 0.0, 0.8333, 0.2629], ["H", 0.0, 0.3333, 0.2629], ["O", 0.506, 0.6455, 0.6955], ["O", 0.1547, 0.0576, 0.8063], ["O", 0.4978, 0.8253, 0.7468], ["O", 0.344, 0.6931, 0.9654], ["Al", 0.0161, 0.5593, 0.8944], ["O", 0.6735, 0.6879, 0.7479], ["O", 0.4052, 0.4809, 0.867], ["O", 0.4082, 0.1806, 0.7659], ["O", 0.7041, 0.0448, 0.6948], ["O", 0.017, 0.3963, 0.9045], ["O", 0.5046, 0.9837, 0.9633], ["Zn", 0.8275, 0.0028, 0.7925], ["Al", 0.563, 0.4624, 0.8707], ["O", 0.4066, 0.0151, 0.9079], ["Al", 0.3385, 0.5098, 0.6748], ["O", 0.8428, 0.8417, 0.6924], ["Al", 0.0054, 0.6623, 0.9457], ["Zn", 0.6562, 0.007, 0.7359], ["O", 0.151, 0.6455, 0.7561], ["Al", 0.2352, 0.9134, 0.9249], ["O", 0.0018, 0.7796, 0.7536], ["Al", 0.6687, 0.6737, 0.675], ["Zn", 0.8752, 0.8419, 0.7371], ["O", 0.1279, 0.1121, 0.744], ["Al", 0.4986, 0.7921, 0.9426], ["O", 0.5316, 0.523, 0.795], ["O", 0.5842, 0.4789, 0.9112], ["O", 0.9997, 0.5185, 0.6495], ["O", 0.3497, 0.6319, 0.8069], ["O", 0.6425, 0.2694, 0.8094], ["O", 0.0282, 0.3331, 0.7383], ["O", 0.501, 0.526, 0.6484], ["O", 0.8479, 0.314, 0.855], ["O", 0.7282, 0.4814, 0.8543], ["O", 0.8402, 0.6534, 0.963], ["O", 0.4427, 0.8244, 0.8601], ["O", 0.1955, 0.1785, 0.8606], ["Al", 0.5413, 0.9431, 0.8291], ["Al", 0.0083, 0.4313, 0.8353], ["Zn", 0.2473, 0.762, 0.8457], ["O", 0.3428, 0.5325, 0.749], ["Al", 0.8641, 0.2375, 0.8888], ["O", 0.9961, 0.9973, 0.6477], ["O", 0.8119, 0.3457, 0.6941], ["Al", 0.1304, 0.2049, 0.8244], ["O", 0.1377, 0.7736, 0.8091], ["O", 0.234, 0.3089, 0.7929], ["O", 0.6769, 0.1805, 0.7599], ["O", 0.1752, 0.3307, 0.6489], ["Al", 0.175, 0.1764, 0.6749], ["Zn", 0.8011, 0.0068, 0.9344], ["O", 0.1309, 0.7269, 0.9137], ["O", 0.1879, 0.0425, 0.9122], ["O", 0.9403, 0.1027, 0.8253], ["O", 0.8424, 0.1762, 0.9618], ["Zn", 0.0195, 0.3539, 0.9459], ["Al", 0.1725, 0.5106, 0.7367], ["Al", 0.3424, 0.0156, 0.6773], ["Al", 0.0116, 0.6624, 0.7817], ["Al", 0.8059, 0.6615, 0.8394], ["Al", 0.1815, 0.164, 0.9409], ["Al", 0.6595, 0.2823, 0.8495], ["O", 0.4968, 0.0284, 0.6497], ["O", 0.5133, 0.1729, 0.695], ["O", 0.1534, 0.8347, 0.9624], ["Al", 0.5176, 0.1332, 0.7839], ["O", 0.0134, 0.0276, 0.9608], ["O", 0.8344, 0.6465, 0.8006], ["O", 0.4361, 0.6355, 0.9191], ["O", 0.9524, 0.4607, 0.7986], ["O", 0.1258, 0.3634, 0.8452], ["Al", 0.5496, 0.0072, 0.8892], ["O", 0.8161, 0.1501, 0.6481], ["O", 0.9991, 0.151, 0.6928], ["O", 0.842, 0.679, 0.6478], ["O", 0.3252, 0.1693, 0.9631], ["O", 0.6875, 0.3366, 0.6478], ["Al", 0.2294, 0.3479, 0.8756], ["Al", 0.6679, 0.1702, 0.6726], ["Al", 0.0054, 0.1597, 0.7338], ["O", 0.6018, 0.9054, 0.912], ["O", 0.1852, 0.5326, 0.6963], ["O", 0.599, 0.0888, 0.8534], ["Al", 0.3552, 0.4908, 0.7871], ["O", 0.0123, 0.5186, 0.9653], ["Zn", 0.4967, 0.3495, 0.6822], ["O", 0.4446, 0.9612, 0.7995], ["O", 0.6638, 0.8375, 0.9633], ["O", 0.1584, 0.8284, 0.6469], ["O", 0.6857, 0.5208, 0.69], ["Al", 0.1712, 0.6802, 0.6728], ["O", 0.656, 0.8884, 0.8144], ["O", 0.0021, 0.679, 0.6902], ["O", 0.7391, 0.4525, 0.7577], ["O", 0.326, 0.1625, 0.6492], ["O", 0.9012, 0.0943, 0.8955], ["O", 0.6909, 0.8362, 0.6497], ["Zn", 0.1444, 0.8023, 0.7256], ["Zn", 0.5498, 0.6839, 0.8209], ["Al", 0.7809, 0.348, 0.7822], ["O", 0.07, 0.59, 0.8573], ["Al", 0.3093, 0.109, 0.8775], ["O", 0.488, 0.2631, 0.8674], ["Al", 0.6888, 0.5732, 0.7739], ["O", 0.2529, 0.9524, 0.8557], ["O", 0.1659, 0.0047, 0.6888], ["Al", 0.8384, 0.5114, 0.6739], ["Zn", 0.5848, 0.1585, 0.9403], ["O", 0.8434, 0.0148, 0.7504], ["O", 0.5122, 0.4974, 0.9635], ["Zn", 0.9899, 0.3379, 0.6903], ["O", 0.3068, 0.6458, 0.6494], ["Al", 0.0053, 0.8435, 0.672], ["Al", 0.7113, 0.4994, 0.9385], ["Zn", 0.5007, 0.6959, 0.8791], ["Al", 0.2408, 0.1582, 0.7736], ["O", 0.9531, 0.8369, 0.848], ["Al", 0.5127, 0.679, 0.734], ["O", 0.265, 0.321, 0.9143], ["O", 0.6572, 0.6711, 0.8561], ["Zn", 0.9244, 0.9939, 0.8624], ["O", 0.6952, 0.186, 0.9051], ["O", 0.8714, 0.5441, 0.9173], ["O", 0.3169, 0.3419, 0.6923], ["O", 0.2901, 0.8429, 0.6955], ["Al", 0.8255, 0.0021, 0.6738], ["O", 0.6668, 0.3447, 0.9623], ["Al", 0.4282, 0.475, 0.9282], ["Zn", 0.3477, 0.772, 0.7773], ["Al", 0.1217, 0.9099, 0.8279], ["Zn", 0.6563, 0.3069, 0.7257], ["O", 0.1652, 0.3185, 0.964]]}, "structure_after_r2scan": {"lattice_angstrom": [[9.228, 5.328, 0.0], [-9.228, 5.328, 0.0], [0.0, 0.0, 44.777]], "sites_fractional": [["Si", 0.9985, 0.5003, 0.6124], ["Si", 0.1647, 0.831, 0.6104], ["Si", 0.9988, 0.9988, 0.6109], ["Si", 0.1664, 0.3315, 0.6124], ["Si", 0.3286, 0.6618, 0.6128], ["Si", 0.3312, 0.1641, 0.6125], ["Si", 0.4988, 0.5018, 0.6117], ["Si", 0.6685, 0.8319, 0.6129], ["Si", 0.4974, 0.0013, 0.613], ["Si", 0.6687, 0.3322, 0.6116], ["Si", 0.8334, 0.667, 0.6107], ["Si", 0.8298, 0.1627, 0.6117], ["C", 0.1655, 0.6648, 0.5976], ["C", 0.3319, 0.9988, 0.5979], ["C", 0.1659, 0.1656, 0.5979], ["C", 0.3315, 0.4986, 0.5978], ["C", 0.4988, 0.8321, 0.6004], ["C", 0.4995, 0.3328, 0.5992], ["C", 0.6662, 0.6662, 0.5977], ["C", 0.8322, 0.9984, 0.5977], ["C", 0.6647, 0.1644, 0.5976], ["C", 0.8331, 0.5001, 0.5976], ["C", 0.9993, 0.8331, 0.5971], ["C", 0.9984, 0.3322, 0.5992], ["Si", 0.1665, 0.666, 0.5557], ["Si", 0.3333, 1.0, 0.5559], ["Si", 0.1666, 0.1665, 0.5559], ["Si", 0.3328, 0.4997, 0.5559], ["Si", 0.4998, 0.8331, 0.5568], ["Si", 0.4998, 0.3331, 0.5563], ["Si", 0.6665, 0.6667, 0.5557], ["Si", 0.8329, 0.9995, 0.5557], ["Si", 0.6661, 0.1659, 0.5558], ["Si", 0.8334, 0.5, 0.5557], ["Si", 0.9998, 0.8334, 0.5554], ["Si", 0.9997, 0.3332, 0.5563], ["C", 0.1667, 0.5, 0.5418], ["C", 0.3333, 0.8333, 0.5418], ["C", 0.1667, 1.0, 0.5418], ["C", 0.3333, 0.3333, 0.5418], ["C", 0.5, 0.6667, 0.5418], ["C", 0.5, 0.1667, 0.5418], ["C", 0.6667, 0.5, 0.5418], ["C", 0.8333, 0.8333, 0.5418], ["C", 0.6667, 1.0, 0.5418], ["C", 0.8333, 0.3333, 0.5418], ["C", 0.0, 0.6667, 0.5418], ["C", 0.0, 0.1667, 0.5418], ["Si", 0.1667, 0.5, 0.4996], ["Si", 0.3333, 0.8333, 0.4996], ["Si", 0.1667, 1.0, 0.4996], ["Si", 0.3333, 0.3333, 0.4996], ["Si", 0.5, 0.6667, 0.4996], ["Si", 0.5, 0.1667, 0.4996], ["Si", 0.6667, 0.5, 0.4996], ["Si", 0.8333, 0.8333, 0.4996], ["Si", 0.6667, 1.0, 0.4996], ["Si", 0.8333, 0.3333, 0.4996], ["Si", 0.0, 0.6667, 0.4996], ["Si", 0.0, 0.1667, 0.4996], ["C", 0.1667, 0.6667, 0.4855], ["C", 0.3333, 0.0, 0.4855], ["C", 0.1667, 0.1667, 0.4855], ["C", 0.3333, 0.5, 0.4855], ["C", 0.5, 0.8333, 0.4855], ["C", 0.5, 0.3333, 0.4855], ["C", 0.6667, 0.6667, 0.4855], ["C", 0.8333, 0.0, 0.4855], ["C", 0.6667, 0.1667, 0.4855], ["C", 0.8333, 0.5, 0.4855], ["C", 0.0, 0.8333, 0.4855], ["C", 0.0, 0.3333, 0.4855], ["Si", 0.1667, 0.6667, 0.4433], ["Si", 0.3333, 0.0, 0.4433], ["Si", 0.1667, 0.1667, 0.4433], ["Si", 0.3333, 0.5, 0.4433], ["Si", 0.5, 0.8333, 0.4433], ["Si", 0.5, 0.3333, 0.4433], ["Si", 0.6667, 0.6667, 0.4433], ["Si", 0.8333, 0.0, 0.4433], ["Si", 0.6667, 0.1667, 0.4433], ["Si", 0.8333, 0.5, 0.4433], ["Si", 0.0, 0.8333, 0.4433], ["Si", 0.0, 0.3333, 0.4433], ["C", 1.0, 0.5, 0.4294], ["C", 0.1667, 0.8333, 0.4294], ["C", 0.0, 0.0, 0.4294], ["C", 0.1667, 0.3333, 0.4294], ["C", 0.3333, 0.6667, 0.4294], ["C", 0.3333, 0.1667, 0.4294], ["C", 0.5, 0.5, 0.4294], ["C", 0.6667, 0.8333, 0.4294], ["C", 0.5, 1.0, 0.4294], ["C", 0.6667, 0.3333, 0.4294], ["C", 0.8333, 0.6667, 0.4294], ["C", 0.8333, 0.1667, 0.4294], ["Si", 1.0, 0.5, 0.3871], ["Si", 0.1667, 0.8333, 0.3871], ["Si", 0.0, 0.0, 0.3871], ["Si", 0.1667, 0.3333, 0.3871], ["Si", 0.3333, 0.6667, 0.3871], ["Si", 0.3333, 0.1667, 0.3871], ["Si", 0.5, 0.5, 0.3871], ["Si", 0.6667, 0.8333, 0.3871], ["Si", 0.5, 1.0, 0.3871], ["Si", 0.6667, 0.3333, 0.3871], ["Si", 0.8333, 0.6667, 0.3871], ["Si", 0.8333, 0.1667, 0.3871], ["C", 0.1667, 0.6667, 0.373], ["C", 0.3333, 0.0, 0.373], ["C", 0.1667, 0.1667, 0.373], ["C", 0.3333, 0.5, 0.373], ["C", 0.5, 0.8333, 0.373], ["C", 0.5, 0.3333, 0.373], ["C", 0.6667, 0.6667, 0.373], ["C", 0.8333, 0.0, 0.373], ["C", 0.6667, 0.1667, 0.373], ["C", 0.8333, 0.5, 0.373], ["C", 0.0, 0.8333, 0.373], ["C", 0.0, 0.3333, 0.373], ["H", 0.1667, 0.6667, 0.3491], ["H", 0.3333, 0.0, 0.3491], ["H", 0.1667, 0.1667, 0.3491], ["H", 0.3333, 0.5, 0.3491], ["H", 0.5, 0.8333, 0.3491], ["H", 0.5, 0.3333, 0.3491], ["H", 0.6667, 0.6667, 0.3491], ["H", 0.8333, 0.0, 0.3491], ["H", 0.6667, 0.1667, 0.3491], ["H", 0.8333, 0.5, 0.3491], ["H", 0.0, 0.8333, 0.3491], ["H", 0.0, 0.3333, 0.3491], ["Si", 0.0029, 0.5031, 0.0021], ["Si", 0.1673, 0.8359, 1.0], ["Si", 0.0013, 0.005, 0.998], ["Si", 0.1684, 0.3313, 0.0007], ["Si", 0.3362, 0.6712, 0.0002], ["Si", 0.3324, 0.1673, 0.9996], ["Si", 0.5003, 0.4983, 0.9997], ["Si", 0.6667, 0.8333, 0.0004], ["Si", 0.4997, 0.9973, 0.9997], ["Si", 0.667, 0.3355, 0.0007], ["Si", 0.833, 0.666, 0.0006], ["Si", 0.8338, 0.1674, 0.9996], ["C", 0.1687, 0.6704, 0.0145], ["C", 0.3339, 0.0005, 0.0133], ["C", 0.1665, 0.1655, 0.0146], ["C", 0.3343, 0.5009, 0.0133], ["C", 0.5024, 0.8344, 0.015], ["C", 0.4999, 0.3328, 0.0141], ["C", 0.667, 0.6661, 0.0136], ["C", 0.8343, 0.001, 0.0132], ["C", 0.6671, 0.1677, 0.0134], ["C", 0.834, 0.5009, 0.0148], ["C", 0.9994, 0.8357, 0.0127], ["C", 0.0009, 0.3339, 0.0139], ["Si", 0.1675, 0.6678, 0.0564], ["Si", 0.3332, 0.9998, 0.0559], ["Si", 0.1664, 0.166, 0.0562], ["Si", 0.3337, 0.5001, 0.0559], ["Si", 0.5004, 0.8336, 0.0564], ["Si", 0.4996, 0.3329, 0.0562], ["Si", 0.6665, 0.6663, 0.0561], ["Si", 0.8337, 0.0002, 0.0558], ["Si", 0.6666, 0.1666, 0.0559], ["Si", 0.8331, 0.5, 0.0566], ["Si", 0.9998, 0.8342, 0.0557], ["Si", 1.0, 0.333, 0.0563], ["C", 0.1667, 0.5, 0.0702], ["C", 0.3333, 0.8333, 0.0702], ["C", 0.1667, 1.0, 0.0702], ["C", 0.3333, 0.3333, 0.0702], ["C", 0.5, 0.6667, 0.0702], ["C", 0.5, 0.1667, 0.0702], ["C", 0.6667, 0.5, 0.0702], ["C", 0.8333, 0.8333, 0.0702], ["C", 0.6667, 1.0, 0.0702], ["C", 0.8333, 0.3333, 0.0702], ["C", 0.0, 0.6667, 0.0702], ["C", 0.0, 0.1667, 0.0702], ["Si", 0.1667, 0.5, 0.1125], ["Si", 0.3333, 0.8333, 0.1125], ["Si", 0.1667, 1.0, 0.1125], ["Si", 0.3333, 0.3333, 0.1125], ["Si", 0.5, 0.6667, 0.1125], ["Si", 0.5, 0.1667, 0.1125], ["Si", 0.6667, 0.5, 0.1125], ["Si", 0.8333, 0.8333, 0.1125], ["Si", 0.6667, 1.0, 0.1125], ["Si", 0.8333, 0.3333, 0.1125], ["Si", 0.0, 0.6667, 0.1125], ["Si", 0.0, 0.1667, 0.1125], ["C", 0.1667, 0.6667, 0.1265], ["C", 0.3333, 0.0, 0.1265], ["C", 0.1667, 0.1667, 0.1265], ["C", 0.3333, 0.5, 0.1265], ["C", 0.5, 0.8333, 0.1265], ["C", 0.5, 0.3333, 0.1265], ["C", 0.6667, 0.6667, 0.1265], ["C", 0.8333, 0.0, 0.1265], ["C", 0.6667, 0.1667, 0.1265], ["C", 0.8333, 0.5, 0.1265], ["C", 0.0, 0.8333, 0.1265], ["C", 0.0, 0.3333, 0.1265], ["Si", 0.1667, 0.6667, 0.1687], ["Si", 0.3333, 0.0, 0.1687], ["Si", 0.1667, 0.1667, 0.1687], ["Si", 0.3333, 0.5, 0.1687], ["Si", 0.5, 0.8333, 0.1687], ["Si", 0.5, 0.3333, 0.1687], ["Si", 0.6667, 0.6667, 0.1687], ["Si", 0.8333, 0.0, 0.1687], ["Si", 0.6667, 0.1667, 0.1687], ["Si", 0.8333, 0.5, 0.1687], ["Si", 0.0, 0.8333, 0.1687], ["Si", 0.0, 0.3333, 0.1687], ["C", 1.0, 0.5, 0.1826], ["C", 0.1667, 0.8333, 0.1826], ["C", 0.0, 0.0, 0.1826], ["C", 0.1667, 0.3333, 0.1826], ["C", 0.3333, 0.6667, 0.1826], ["C", 0.3333, 0.1667, 0.1826], ["C", 0.5, 0.5, 0.1826], ["C", 0.6667, 0.8333, 0.1826], ["C", 0.5, 1.0, 0.1826], ["C", 0.6667, 0.3333, 0.1826], ["C", 0.8333, 0.6667, 0.1826], ["C", 0.8333, 0.1667, 0.1826], ["Si", 1.0, 0.5, 0.2249], ["Si", 0.1667, 0.8333, 0.2249], ["Si", 0.0, 0.0, 0.2249], ["Si", 0.1667, 0.3333, 0.2249], ["Si", 0.3333, 0.6667, 0.2249], ["Si", 0.3333, 0.1667, 0.2249], ["Si", 0.5, 0.5, 0.2249], ["Si", 0.6667, 0.8333, 0.2249], ["Si", 0.5, 1.0, 0.2249], ["Si", 0.6667, 0.3333, 0.2249], ["Si", 0.8333, 0.6667, 0.2249], ["Si", 0.8333, 0.1667, 0.2249], ["C", 0.1667, 0.6667, 0.239], ["C", 0.3333, 0.0, 0.239], ["C", 0.1667, 0.1667, 0.239], ["C", 0.3333, 0.5, 0.239], ["C", 0.5, 0.8333, 0.239], ["C", 0.5, 0.3333, 0.239], ["C", 0.6667, 0.6667, 0.239], ["C", 0.8333, 0.0, 0.239], ["C", 0.6667, 0.1667, 0.239], ["C", 0.8333, 0.5, 0.239], ["C", 0.0, 0.8333, 0.239], ["C", 0.0, 0.3333, 0.239], ["H", 0.1667, 0.6667, 0.2629], ["H", 0.3333, 0.0, 0.2629], ["H", 0.1667, 0.1667, 0.2629], ["H", 0.3333, 0.5, 0.2629], ["H", 0.5, 0.8333, 0.2629], ["H", 0.5, 0.3333, 0.2629], ["H", 0.6667, 0.6667, 0.2629], ["H", 0.8333, 0.0, 0.2629], ["H", 0.6667, 0.1667, 0.2629], ["H", 0.8333, 0.5, 0.2629], ["H", 0.0, 0.8333, 0.2629], ["H", 0.0, 0.3333, 0.2629], ["O", 0.5023, 0.6342, 0.6955], ["O", 0.1431, 0.0302, 0.8058], ["O", 0.4965, 0.8053, 0.7477], ["O", 0.3481, 0.6902, 0.9645], ["Al", 0.0078, 0.5475, 0.8944], ["O", 0.67, 0.6666, 0.748], ["O", 0.4006, 0.4526, 0.8669], ["O", 0.3998, 0.1479, 0.7665], ["O", 0.7014, 0.0345, 0.6949], ["O", 0.0082, 0.3847, 0.9049], ["O", 0.5026, 0.9905, 0.9635], ["Zn", 0.8244, 0.9809, 0.7927], ["Al", 0.5602, 0.4379, 0.8707], ["O", 0.3951, 0.9946, 0.9047], ["Al", 0.3339, 0.4985, 0.6742], ["O", 0.8389, 0.8318, 0.6924], ["Al", 0.0002, 0.6552, 0.9455], ["Zn", 0.6532, 0.9859, 0.7359], ["O", 0.1495, 0.628, 0.7562], ["Al", 0.2359, 0.8998, 0.9253], ["O", 0.9956, 0.7578, 0.7539], ["Al", 0.6646, 0.6643, 0.6743], ["Zn", 0.8705, 0.822, 0.7369], ["O", 0.1258, 0.0956, 0.7436], ["Al", 0.5016, 0.774, 0.9413], ["O", 0.5268, 0.4954, 0.7941], ["O", 0.5766, 0.4563, 0.9113], ["O", 0.9976, 0.5138, 0.6493], ["O", 0.3469, 0.6043, 0.8062], ["O", 0.6387, 0.2467, 0.8098], ["O", 0.0257, 0.3174, 0.7392], ["O", 0.4992, 0.5225, 0.6481], ["O", 0.8462, 0.2912, 0.854], ["O", 0.728, 0.4582, 0.8554], ["O", 0.8372, 0.6495, 0.9631], ["O", 0.4348, 0.7936, 0.8591], ["O", 0.1925, 0.1535, 0.8605], ["Al", 0.5404, 0.9182, 0.8305], ["Al", 0.0076, 0.4126, 0.8353], ["Zn", 0.243, 0.7438, 0.8464], ["O", 0.3395, 0.5104, 0.7484], ["Al", 0.8664, 0.2227, 0.8882], ["O", 0.9961, 0.9945, 0.6481], ["O", 0.8085, 0.3344, 0.6943], ["Al", 0.1255, 0.1795, 0.8244], ["O", 0.132, 0.7499, 0.8092], ["O", 0.2302, 0.2833, 0.7931], ["O", 0.6736, 0.1578, 0.7605], ["O", 0.1774, 0.3284, 0.649], ["Al", 0.1719, 0.1653, 0.6748], ["Zn", 0.8091, 0.9935, 0.9354], ["O", 0.1265, 0.7133, 0.9141], ["O", 0.1837, 0.0257, 0.9131], ["O", 0.9358, 0.0792, 0.8259], ["O", 0.8363, 0.1727, 0.9622], ["Zn", 0.0233, 0.3532, 0.9459], ["Al", 0.171, 0.4945, 0.7367], ["Al", 0.3376, 0.0037, 0.6774], ["Al", 0.0085, 0.6408, 0.7817], ["Al", 0.8018, 0.6367, 0.8398], ["Al", 0.1766, 0.1489, 0.9405], ["Al", 0.6579, 0.2598, 0.8497], ["O", 0.4949, 0.0223, 0.6497], ["O", 0.5103, 0.1625, 0.6951], ["O", 0.1503, 0.8269, 0.9625], ["Al", 0.5139, 0.1077, 0.7848], ["O", 0.0059, 0.0223, 0.9608], ["O", 0.8293, 0.6226, 0.8009], ["O", 0.4398, 0.6204, 0.918], ["O", 0.9497, 0.4398, 0.7986], ["O", 0.1212, 0.3399, 0.8456], ["Al", 0.5527, 0.0033, 0.8914], ["O", 0.8125, 0.1424, 0.6482], ["O", 0.9964, 0.1404, 0.6931], ["O", 0.8396, 0.6738, 0.6478], ["O", 0.3198, 0.1668, 0.9636], ["O", 0.6893, 0.3317, 0.6479], ["Al", 0.2255, 0.322, 0.8751], ["Al", 0.6658, 0.1604, 0.6724], ["Al", 0.0031, 0.1439, 0.7342], ["O", 0.6035, 0.9002, 0.9132], ["O", 0.18, 0.5194, 0.6964], ["O", 0.5992, 0.0655, 0.8544], ["Al", 0.3509, 0.4642, 0.7863], ["O", 0.009, 0.5135, 0.9653], ["Zn", 0.4939, 0.3404, 0.6841], ["O", 0.4445, 0.9374, 0.8008], ["O", 0.6644, 0.8313, 0.9636], ["O", 0.1573, 0.8229, 0.6471], ["O", 0.6821, 0.5121, 0.6894], ["Al", 0.1666, 0.669, 0.6726], ["O", 0.6561, 0.8649, 0.8155], ["O", 0.9979, 0.6685, 0.6902], ["O", 0.7359, 0.4293, 0.7578], ["O", 0.3213, 0.154, 0.6494], ["O", 0.9027, 0.0798, 0.8961], ["O", 0.6901, 0.8307, 0.6496], ["Zn", 0.1398, 0.7833, 0.726], ["Zn", 0.5485, 0.6598, 0.8193], ["Al", 0.7774, 0.3254, 0.7826], ["O", 0.0645, 0.57, 0.8576], ["Al", 0.3094, 0.0833, 0.8777], ["O", 0.486, 0.2398, 0.867], ["Al", 0.6867, 0.5512, 0.7736], ["O", 0.2462, 0.9302, 0.8548], ["O", 0.1628, 0.9943, 0.6888], ["Al", 0.8338, 0.5001, 0.6738], ["Zn", 0.6468, 0.1644, 0.9451], ["O", 0.8416, 0.9966, 0.7506], ["O", 0.5133, 0.4935, 0.9633], ["Zn", 0.9852, 0.3253, 0.6916], ["O", 0.3029, 0.639, 0.6494], ["Al", 0.0021, 0.8338, 0.6722], ["Al", 0.7062, 0.4919, 0.939], ["Zn", 0.4873, 0.6636, 0.8766], ["Al", 0.2346, 0.1317, 0.7736], ["O", 0.9464, 0.8129, 0.8486], ["Al", 0.5096, 0.6595, 0.7342], ["O", 0.256, 0.3051, 0.9145], ["O", 0.6497, 0.6418, 0.8554], ["Zn", 0.9213, 0.9729, 0.8629], ["O", 0.699, 0.1803, 0.9047], ["O", 0.8656, 0.538, 0.9175], ["O", 0.3135, 0.3313, 0.6924], ["O", 0.2858, 0.8308, 0.6956], ["Al", 0.8236, 0.9929, 0.6738], ["O", 0.672, 0.3441, 0.9634], ["Al", 0.423, 0.4563, 0.928], ["Zn", 0.3455, 0.7501, 0.7783], ["Al", 0.1132, 0.8848, 0.8277], ["Zn", 0.6532, 0.2821, 0.7265], ["O", 0.1625, 0.315, 0.9642]]}, "definitions": "The barrier for holes is the channel's valence edge less the insulator's, and that for electrons is the insulator's conduction edge less the channel's. By our own rule, the glass's valence edge passes over one filled level for every 20 anions, which in oxides usually puts it 0.2 to 0.7 eV under the highest, and with nitrogen can put it further. Its conduction edge passes over up to as many empty levels that are spread over fewer than ten atoms.", "run_times": ["r²SCAN and HSE06 on the channel's crystal (8 atoms): 8 s on 16 vCPUs (Intel Xeon).", "melt, quench and vibrations of the glass with PET-MAD, 6 runs (127 atoms): 2,725 to 2,866 s each on 4 vCPUs (AMD EPYC).", "r²SCAN relaxation of the glass in the DFT code, 6 runs (127 atoms): 168 to 658 s each on 16 vCPUs (AMD EPYC, Intel Xeon).", "levels of the glass in the DFT code, once with HSE06 and twice with dielectric-dependent PBE0, 6 runs (127 atoms): 252 to 1,050 s each on 16 vCPUs (AMD EPYC, Intel Xeon).", "melt and quench of the insulator on the channel with PET-MAD, 10 runs (300 atoms): 1,037 to 1,788 s each on 16 vCPUs (AMD EPYC, Intel Xeon).", "r²SCAN relaxation of the stack in the DFT code, 10 runs (396 atoms): 313 to 825 s each on 16 vCPUs (Intel Xeon)."]}